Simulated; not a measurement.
{"material": "NiAs₂ on SiGe(110)", "family": "metallic compounds on silicon and germanium", "design": {"semiconductor": "SiGe", "face": "(110)", "contact": "NiAs2"}, "name": "NiAs₂ on SiGe(110)", "semiconductor": "SiGe", "semiconductor_face": "(110)", "contact": "NiAs2", "contact_structure": "relaxed from COD 9012572", "contact_space_group": "Pnnm", "spin": "none, so any magnetic order is left out", "terminating_element": null, "segregated_element": null, "method": "Periodic cells of alternating semiconductor and contact, each with two interfaces and its own orientation of the contact, which takes the strain. The learned potential PET-MAD chose each cell's endings and arrangement. Our DFT code then relaxed all but the semiconductor's middle in r²SCAN (PAW, 480 eV). A barrier joins r²SCAN's Fermi level to the bulk's HSE06 band edges through the electrostatic potential in that middle, with spin–orbit coupling in the valence edge. It and the interface energy are means of the cell's two interfaces. The interface energy is against the bulk semiconductor and the strained contact, whose strain energy is the learned potential's, at the chemical potentials given, which are in the middle of any range that is left free, and against the pure element for any added atoms. That with no reservoir has each cell at the potentials that favour it least, of those that the two crystals allow. A relaxation has settled once its forces are under 0.12 eV/Å and the next step promises under 0.03 eV, or once they are under 0.35 eV/Å and two steps have gained under 0.03 eV.", "check_against_measurements": {"summary": "This method failed its comparison with measurements on such contacts. Against published barriers of 12 compound contacts on Si and Ge, half of them sputtered nitrides and most with one reading, it was 0.30 eV off (root mean square). The difference between two contacts was 0.36 eV off, which is worse than the 0.26 eV of predicting none, and had the right sign in only 7 of 18 pairs that differ by 0.2 eV or more. Three of the nitrides, including the worst miss, had an amorphous layer at the interface, which the calculation lacks, but it fails without them too. SiGe and interface energies are unchecked. So these values are this method's, and aren't known to be a real contact's.", "properties": {}}, "notes": ["arsenic's chemical potential is against its layers as r²SCAN relaxed them, which lie much further apart than in grey arsenic", "every interface is clean and at 0 K; the search lets the outer 3 to 4 Å of each crystal mix, which for a reactive metal can take up most or all of the contact, as that may be only 11 Å thick", "the search is short and can miss the lowest arrangement, and the barriers have no image lowering or band bending", "the k-mesh is shifted to leave out the zone's centre, so states at a band's very edge aren't sampled; a negative barrier means that the Fermi level lies in the band, and its size is rough", "VASP supplied the band edges' small steps from the k-mesh to the true extrema, and the spin–orbit shift", "SiGe is an ordered crystal, which stands for the alloy with equal parts"], "electron_barrier_eV": 0.72, "hole_barrier_eV": 0.32, "hse06_band_gap_eV": 1.03, "interface_energy_J_per_m2": 0.83, "interface_energy_with_no_reservoir_J_per_m2": 0.89, "values_are": "means over the cells", "cells_without_a_result": 0, "barrier_standard_error_eV": 0.08, "barrier_standard_error_is": "from the 0.14 eV by which such a contact's cells usually scatter", "chemical_potentials_against_the_elements_eV": {"Si": 0.01, "Ge": 0.01, "Ni": -0.42, "As": -0.2}, "cells": [{"contact_face": "(101)", "contact_strains_percent": [-0.9, -3.9], "area_angstrom2": 65.2, "formula": "As40Ge39Ni20Si39", "electron_barrier_eV": 0.73, "hole_barrier_eV": 0.3, "interface_energy_J_per_m2": 0.66, "k_mesh": [6, 2, 1], "largest_force_eV_per_angstrom": 0.051, "relaxation_settled": true, "thickest_mixed_layer_angstrom": 0.0, "contact_atoms": 60, "contact_atoms_over_3.6_angstrom_from_the_semiconductors": 36, "structure_from_the_learned_potential": {"lattice_angstrom": [[0.0, 5.545, 0.0], [-11.762, 0.0, 0.0], [2.7, -2.788, 39.996]], "species": ["As", "As", "As", "As", "As", "As", "As", "As", "Ni", "Ni", "Ni", "Ni", "As", "As", "As", "As", "Si", "Si", "Ge", "Si", "Ge", "Ge", "Ge", "Si", "Ge", "Ge", "Si", "Si", "Si", "Si", "Ge", "Si", "Ge", "Ge", "Si", "Si", "Si", "Ge", "Ge", "Ge", "Si", "Si", "Si", "Ge", "Ge", "Ge", "Si", "Si", "Si", "Ge", "Ge", "Ge", "Si", "Si", "Si", "Ge", "Ge", "Ge", "Si", "Si", "Si", "Ge", "Ge", "Ge", "Si", "Si", "Si", "Ge", "Ge", "Ge", "Si", "Si", "Si", "Ge", "Ge", "Ge", "Ge", "Ge", "Si", "Ge", "Si", "Si", "Si", "Si", "Ge", "Ge", "Ge", "Si", "Ge", "Ge", "Si", "Ge", "Si", "Si", "As", "As", "As", "As", "Ni", "Ni", "Ni", "Ni", "As", "As", "As", "As", "As", "As", "As", "As", "Ni", "Ni", "Ni", "Ni", "As", "As", "As", "As", "As", "As", "As", "As", "Ni", "Ni", "Ni", "Ni", "As", "As", "As", "As", "As", "As", "As", "As", "Ni", "Ni", "Ni", "Ni"], "cartesian_positions_angstrom": [[-6.139, 5.579, -16.587], [-9.084, 1.384, -16.472], [-3.197, 1.386, -16.452], [-0.272, 5.55, -16.428], [-3.946, 4.138, -14.848], [-6.889, 2.828, -14.857], [-9.828, 4.138, -14.781], [-0.964, 2.759, -14.776], [-6.091, 4.914, -14.328], [-9.073, 2.056, -14.155], [-0.252, 4.84, -14.114], [-3.097, 2.086, -14.1], [-8.178, 5.54, -13.658], [-5.314, 1.454, -13.603], [-11.183, 1.318, -13.553], [-2.483, 5.52, -13.499], [-9.815, 2.657, -11.93], [-2.065, 2.606, -11.913], [-0.064, 4.024, -11.879], [-5.798, 2.904, -11.755], [-7.891, 4.143, -11.647], [-3.756, 4.247, -11.613], [-9.822, 1.351, -9.894], [-0.013, 5.482, -9.918], [-1.94, 1.364, -9.853], [-5.854, 1.469, -9.797], [-7.813, 5.6, -9.765], [-3.913, 5.609, -9.698], [-9.807, 2.757, -7.911], [-1.939, 2.771, -7.888], [-11.751, 4.167, -7.895], [-5.885, 2.792, -7.807], [-7.846, 4.167, -7.834], [-3.911, 4.152, -7.804], [0.007, -0.008, -5.906], [-7.857, 0.004, -5.875], [-3.906, 0.01, -5.866], [-1.943, 1.396, -5.901], [-9.807, 1.4, -5.906], [-5.882, 1.375, -5.871], [-9.802, 2.772, -3.921], [-5.881, 2.772, -3.921], [-1.96, 2.772, -3.921], [0.0, 4.158, -3.921], [-7.841, 4.158, -3.921], [-3.921, 4.158, -3.921], [-7.841, 0.0, -1.96], [-3.921, 0.0, -1.96], [0.0, 0.0, -1.96], [-9.802, 1.386, -1.96], [-5.881, 1.386, -1.96], [-1.96, 1.386, -1.96], [-5.881, 2.772, 0.0], [-1.96, 2.772, 0.0], [-9.802, 2.772, 0.0], [-7.841, 4.158, 0.0], [-3.921, 4.158, 0.0], [0.0, 4.158, 0.0], [-3.921, 0.0, 1.96], [0.0, 0.0, 1.96], [-7.841, 0.0, 1.96], [-5.881, 1.386, 1.96], [-1.96, 1.386, 1.96], [-9.802, 1.386, 1.96], [-1.96, 2.772, 3.921], [-9.802, 2.772, 3.921], [-5.881, 2.772, 3.921], [-3.921, 4.158, 3.921], [0.0, 4.158, 3.921], [-7.841, 4.158, 3.921], [-0.016, 0.008, 5.865], [-7.826, 0.001, 5.875], [-3.928, -0.01, 5.906], [-1.975, 1.393, 5.899], [-9.798, 1.372, 5.87], [-5.873, 1.398, 5.905], [-0.006, 4.147, 7.802], [-7.833, 4.161, 7.833], [-9.798, 2.787, 7.806], [-3.928, 4.162, 7.894], [-1.981, 2.766, 7.887], [-5.874, 2.751, 7.912], [-0.008, 5.603, 9.696], [-7.87, 5.59, 9.763], [-9.826, 1.461, 9.796], [-1.98, 1.357, 9.849], [-5.86, 1.34, 9.892], [-3.907, 5.473, 9.917], [-0.162, 4.238, 11.611], [-7.79, 4.13, 11.644], [-9.885, 2.892, 11.754], [-3.855, 4.011, 11.878], [-1.854, 2.594, 11.91], [-5.87, 2.644, 11.93], [-1.442, 5.505, 13.497], [-4.506, 1.306, 13.553], [-10.372, 1.439, 13.6], [-7.512, 5.526, 13.656], [-0.83, 2.07, 14.096], [-3.674, 4.827, 14.11], [-6.617, 2.042, 14.151], [-9.601, 4.902, 14.332], [-2.962, 2.746, 14.774], [-5.86, 4.124, 14.78], [-8.797, 2.816, 14.856], [-11.742, 4.121, 14.851], [-3.657, 5.538, 16.424], [-0.731, 1.369, 16.45], [-6.607, 1.369, 16.47], [-9.552, 5.566, 16.589], [-2.888, 2.066, 17.076], [-8.761, 2.088, 17.136], [-11.717, 4.844, 17.12], [-5.824, 4.838, 17.072], [-10.944, 2.763, 17.725], [-5.048, 2.765, 17.691], [-2.125, 4.144, 17.698], [-7.972, 4.148, 17.755], [-2.861, 1.37, 19.356], [-8.738, 1.374, 19.405], [-11.674, 5.544, 19.39], [-5.806, 5.545, 19.353], [-5.03, 2.073, 19.97], [-10.905, 2.071, 20.013], [-2.085, 4.844, 19.982], [-7.959, 4.846, 20.025], [-1.314, 2.772, 20.605], [-7.182, 2.772, 20.641], [-4.25, 4.147, 20.591], [-10.128, 4.142, 20.638], [-5.018, 1.374, 22.241], [-10.866, 1.369, 22.297], [-2.046, 5.536, 22.27], [-7.941, 5.538, 22.303], [-7.166, 2.064, 22.923], [-1.274, 2.07, 22.876], [-4.228, 4.859, 22.86], [-10.102, 4.837, 22.919]]}, "structure_relaxed_in_r2scan": {"lattice_angstrom": [[0.0, 5.545, 0.0], [-11.762, 0.0, 0.0], [2.772, -2.779, 39.943]], "species": ["As", "As", "As", "As", "As", "As", "As", "As", "Ni", "Ni", "Ni", "Ni", "As", "As", "As", "As", "Si", "Si", "Ge", "Si", "Ge", "Ge", "Ge", "Si", "Ge", "Ge", "Si", "Si", "Si", "Si", "Ge", "Si", "Ge", "Ge", "Si", "Si", "Si", "Ge", "Ge", "Ge", "Si", "Si", "Si", "Ge", "Ge", "Ge", "Si", "Si", "Si", "Ge", "Ge", "Ge", "Si", "Si", "Si", "Ge", "Ge", "Ge", "Si", "Si", "Si", "Ge", "Ge", "Ge", "Si", "Si", "Si", "Ge", "Ge", "Ge", "Si", "Si", "Si", "Ge", "Ge", "Ge", "Ge", "Ge", "Si", "Ge", "Si", "Si", "Si", "Si", "Ge", "Ge", "Ge", "Si", "Ge", "Ge", "Si", "Ge", "Si", "Si", "As", "As", "As", "As", "Ni", "Ni", "Ni", "Ni", "As", "As", "As", "As", "As", "As", "As", "As", "Ni", "Ni", "Ni", "Ni", "As", "As", "As", "As", "As", "As", "As", "As", "Ni", "Ni", "Ni", "Ni", "As", "As", "As", "As", "As", "As", "As", "As", "Ni", "Ni", "Ni", "Ni"], "cartesian_positions_angstrom": [[-6.179, 5.579, -16.58], [-9.147, 1.377, -16.464], [-3.226, 1.363, -16.432], [-0.327, 5.542, -16.417], [-3.948, 4.111, -14.791], [-6.888, 2.82, -14.846], [-9.835, 4.138, -14.778], [-0.956, 2.746, -14.793], [-6.088, 4.92, -14.319], [-9.088, 2.053, -14.151], [-0.25, 4.82, -14.114], [-3.06, 2.066, -14.083], [-8.183, 5.549, -13.67], [-5.288, 1.468, -13.586], [-11.206, 1.309, -13.553], [-2.477, 5.498, -13.476], [-9.785, 2.67, -11.934], [-2.078, 2.605, -11.868], [-0.062, 3.993, -11.858], [-5.775, 2.9, -11.716], [-7.864, 4.141, -11.647], [-3.748, 4.236, -11.566], [-9.821, 1.353, -9.9], [-0.012, 5.476, -9.908], [-1.936, 1.359, -9.819], [-5.859, 1.466, -9.766], [-7.811, 5.599, -9.759], [-3.914, 5.616, -9.665], [-9.805, 2.761, -7.914], [-1.932, 2.782, -7.874], [-11.744, 4.17, -7.887], [-5.887, 2.801, -7.794], [-7.848, 4.17, -7.831], [-3.913, 4.148, -7.79], [0.011, -0.004, -5.902], [-7.856, 0.005, -5.873], [-3.907, 0.012, -5.86], [-1.944, 1.396, -5.898], [-9.804, 1.404, -5.91], [-5.885, 1.377, -5.87], [-9.802, 2.772, -3.921], [-5.881, 2.772, -3.921], [-1.96, 2.772, -3.921], [0.0, 4.158, -3.921], [-7.841, 4.158, -3.921], [-3.921, 4.158, -3.921], [-7.841, 0.0, -1.96], [-3.921, 0.0, -1.96], [0.0, 0.0, -1.96], [-9.802, 1.386, -1.96], [-5.881, 1.386, -1.96], [-1.96, 1.386, -1.96], [-5.881, 2.772, 0.0], [-1.96, 2.772, 0.0], [-9.802, 2.772, 0.0], [-7.841, 4.158, 0.0], [-3.921, 4.158, 0.0], [0.0, 4.158, 0.0], [-3.921, 0.0, 1.96], [0.0, 0.0, 1.96], [-7.841, 0.0, 1.96], [-5.881, 1.386, 1.96], [-1.96, 1.386, 1.96], [-9.802, 1.386, 1.96], [-1.96, 2.772, 3.921], [-9.802, 2.772, 3.921], [-5.881, 2.772, 3.921], [-3.921, 4.158, 3.921], [0.0, 4.158, 3.921], [-7.841, 4.158, 3.921], [-0.014, 0.009, 5.862], [-7.827, 0.002, 5.875], [-3.932, -0.007, 5.904], [-1.977, 1.395, 5.9], [-9.798, 1.375, 5.871], [-5.878, 1.402, 5.91], [-0.009, 4.145, 7.794], [-7.837, 4.167, 7.834], [-9.798, 2.797, 7.798], [-3.94, 4.166, 7.89], [-1.99, 2.778, 7.877], [-5.88, 2.757, 7.916], [-0.011, 5.611, 9.671], [-7.876, 5.592, 9.766], [-9.828, 1.461, 9.771], [-1.99, 1.355, 9.825], [-5.867, 1.347, 9.903], [-3.913, 5.47, 9.914], [-0.182, 4.232, 11.575], [-7.828, 4.132, 11.656], [-9.918, 2.892, 11.725], [-3.868, 3.986, 11.866], [-1.852, 2.599, 11.876], [-5.905, 2.661, 11.942], [-1.464, 5.49, 13.486], [-4.501, 1.303, 13.567], [-10.416, 1.462, 13.595], [-7.523, 5.541, 13.68], [-0.882, 2.059, 14.094], [-3.694, 4.814, 14.124], [-6.619, 2.046, 14.163], [-9.619, 4.914, 14.332], [-2.987, 2.739, 14.806], [-5.872, 4.131, 14.792], [-8.819, 2.814, 14.86], [-11.759, 4.104, 14.807], [-3.63, 5.535, 16.43], [-0.732, 1.355, 16.446], [-6.574, 1.37, 16.479], [-9.542, 5.572, 16.595], [-2.882, 2.065, 17.091], [-8.745, 2.084, 17.128], [-11.707, 4.832, 17.094], [-5.807, 4.845, 17.076], [-10.949, 2.753, 17.7], [-5.038, 2.773, 17.692], [-2.11, 4.137, 17.69], [-7.964, 4.15, 17.732], [-2.856, 1.364, 19.358], [-8.716, 1.374, 19.397], [-11.648, 5.551, 19.375], [-5.79, 5.562, 19.338], [-5.02, 2.081, 19.962], [-10.896, 2.073, 19.998], [-2.062, 4.846, 19.964], [-7.937, 4.854, 20.0], [-1.31, 2.778, 20.586], [-7.167, 2.789, 20.623], [-4.241, 4.146, 20.565], [-10.101, 4.136, 20.603], [-4.988, 1.377, 22.229], [-10.842, 1.364, 22.272], [-2.003, 5.525, 22.262], [-7.913, 5.545, 22.27], [-7.143, 2.072, 22.884], [-1.244, 2.059, 22.868], [-4.206, 4.856, 22.833], [-10.068, 4.837, 22.868]]}}, {"contact_face": "(010)", "contact_strains_percent": [1.1, -4.6], "area_angstrom2": 65.2, "formula": "As43Ge38Ni25Si38", "electron_barrier_eV": 0.78, "hole_barrier_eV": 0.25, "interface_energy_J_per_m2": 1.04, "rough_electron_barriers_at_the_semiconductors_upper_and_lower_faces_from_the_field_in_its_middle_eV": [0.85, 0.71], "k_mesh": [4, 4, 1], "largest_force_eV_per_angstrom": 0.074, "relaxation_settled": true, "thickest_mixed_layer_angstrom": 0.0, "contact_atoms": 68, "contact_atoms_over_3.6_angstrom_from_the_semiconductors": 45, "structure_from_the_learned_potential": {"lattice_angstrom": [[3.921, 5.545, 0.0], [-7.841, 5.545, 0.0], [0.907, 2.869, 41.176]], "species": ["As", "As", "As", "As", "As", "As", "As", "As", "Ni", "Ni", "Ni", "Ni", "As", "As", "As", "Ni", "Ge", "Ge", "Si", "Si", "Si", "Ge", "Si", "Ge", "Si", "Ge", "Ge", "Si", "Si", "Si", "Ge", "Ge", "Si", "Ge", "Si", "Si", "Si", "Ge", "Ge", "Ge", "Si", "Si", "Si", "Ge", "Ge", "Ge", "Si", "Si", "Si", "Ge", "Ge", "Ge", "Si", "Si", "Si", "Ge", "Ge", "Ge", "Si", "Si", "Si", "Ge", "Ge", "Ge", "Si", "Si", "Si", "Ge", "Ge", "Ge", "Si", "Si", "Si", "Ge", "Ge", "Ge", "Si", "Ge", "Ge", "Ge", "Si", "Si", "Ge", "Si", "Si", "Si", "Ge", "Ge", "Ge", "Ge", "Si", "Si", "Ni", "Ni", "Ni", "Ni", "As", "As", "As", "As", "As", "As", "As", "As", "Ni", "Ni", "Ni", "Ni", "As", "As", "As", "As", "As", "As", "As", "As", "Ni", "Ni", "Ni", "Ni", "As", "As", "As", "As", "As", "As", "As", "As", "Ni", "Ni", "Ni", "Ni", "As", "As", "As", "As", "As", "As", "As", "As", "Ni", "Ni", "Ni", "Ni"], "cartesian_positions_angstrom": [[-1.682, 2.91, -16.448], [0.254, 5.636, -16.429], [-3.599, 8.4, -16.398], [-5.577, 5.63, -16.388], [1.274, 2.858, -15.027], [3.125, 5.642, -15.011], [-0.631, 8.397, -14.972], [-2.571, 5.598, -14.867], [-0.844, 2.346, -14.406], [0.955, 5.018, -14.286], [-2.825, 7.896, -14.242], [-4.773, 5.068, -14.174], [-3.075, 10.151, -13.592], [1.093, 7.218, -13.541], [-4.995, 7.299, -13.536], [-1.01, 6.375, -13.38], [0.013, 4.311, -12.125], [-4.085, 4.223, -11.928], [-1.88, 8.005, -11.891], [-1.995, 2.967, -11.762], [2.0, 2.886, -11.639], [-3.753, 9.547, -11.379], [0.032, 5.479, -9.929], [1.943, 6.964, -9.873], [-3.959, 5.518, -9.888], [-1.942, 6.814, -9.823], [-5.85, 6.981, -9.734], [0.029, 0.101, -9.701], [-1.964, 8.281, -7.89], [-1.962, 2.776, -7.879], [0.017, 4.162, -7.89], [-3.938, 4.147, -7.897], [1.981, 2.803, -7.788], [-3.899, 9.725, -7.8], [-3.917, 5.525, -5.906], [-7.836, 5.561, -5.856], [-0.002, 5.541, -5.906], [-1.962, 6.93, -5.896], [-5.865, 6.926, -5.862], [1.958, 6.941, -5.898], [-1.96, 8.317, -3.921], [-5.881, 8.317, -3.921], [-1.96, 2.772, -3.921], [-3.921, 4.158, -3.921], [-3.921, 9.703, -3.921], [0.0, 4.158, -3.921], [-3.921, 5.545, -1.96], [0.0, 0.0, -1.96], [0.0, 5.545, -1.96], [-1.96, 6.931, -1.96], [-5.881, 6.931, -1.96], [1.96, 6.931, -1.96], [-1.96, 8.317, 0.0], [-5.881, 8.317, 0.0], [-1.96, 2.772, 0.0], [-3.921, 4.158, 0.0], [-3.921, 9.703, 0.0], [0.0, 4.158, 0.0], [-3.921, 5.545, 1.96], [-7.841, 5.545, 1.96], [0.0, 5.545, 1.96], [-1.96, 6.931, 1.96], [-5.881, 6.931, 1.96], [1.96, 6.931, 1.96], [-1.96, 8.317, 3.921], [1.96, 2.772, 3.921], [-1.96, 2.772, 3.921], [-3.921, 4.158, 3.921], [-3.921, 9.703, 3.921], [0.0, 4.158, 3.921], [-3.934, 5.537, 5.923], [-7.845, 5.501, 5.924], [0.007, 5.583, 5.824], [-1.963, 6.945, 5.926], [-5.895, 6.914, 5.906], [1.973, 6.936, 5.845], [-1.959, 2.892, 7.707], [0.048, 4.154, 7.71], [-3.924, 9.607, 7.876], [-3.963, 4.198, 7.947], [-5.908, 8.249, 7.916], [-1.952, 8.242, 7.982], [-1.884, 1.39, 9.48], [0.118, 5.555, 9.6], [-3.939, 10.94, 9.879], [-3.971, 5.63, 9.961], [-6.026, 7.008, 10.022], [-1.841, 6.87, 10.072], [-3.16, 8.933, 11.309], [0.904, 4.519, 11.568], [-1.155, 1.885, 11.645], [-4.784, 4.458, 11.819], [1.0, 2.29, 12.232], [-1.195, 7.823, 12.28], [3.101, 5.239, 12.301], [-2.805, 5.333, 12.327], [-2.823, 2.999, 12.907], [-0.666, 5.684, 13.027], [-6.461, 5.68, 13.033], [-4.771, 8.492, 13.091], [2.217, 5.76, 14.403], [0.194, 2.947, 14.399], [-3.681, 5.805, 14.425], [-1.788, 8.482, 14.465], [-1.986, 2.447, 15.178], [0.048, 5.182, 15.201], [-3.941, 7.997, 15.253], [-5.835, 5.177, 15.239], [-6.098, 7.406, 15.972], [-2.138, 4.668, 15.965], [-4.099, 10.223, 15.986], [-0.2, 7.406, 15.971], [-3.14, 7.424, 17.381], [0.8, 4.643, 17.36], [-5.075, 4.642, 17.377], [-1.185, 1.884, 17.344], [-2.915, 5.198, 18.138], [0.984, 2.418, 18.133], [-0.968, 7.959, 18.139], [2.958, 5.205, 18.138], [-4.693, 8.52, 18.912], [-0.75, 5.736, 18.9], [-6.635, 5.741, 18.906], [-2.723, 2.971, 18.9], [-3.696, 5.745, 20.299], [0.217, 2.968, 20.294], [-1.744, 8.513, 20.297], [2.185, 5.746, 20.296], [-3.914, 7.969, 21.07], [0.021, 5.194, 21.057], [-5.865, 5.197, 21.064], [-1.949, 2.422, 21.06], [-6.078, 7.42, 21.839], [-2.145, 4.648, 21.834], [-4.108, 10.195, 21.837], [-0.196, 7.421, 21.837], [-3.144, 7.425, 23.24], [0.796, 4.652, 23.216], [-5.092, 4.651, 23.228], [-1.182, 1.87, 23.222], [-2.928, 5.194, 23.983], [0.986, 2.418, 23.999], [-0.993, 7.986, 23.986], [2.97, 5.187, 23.996]]}, "structure_relaxed_in_r2scan": {"lattice_angstrom": [[3.921, 5.545, 0.0], [-7.841, 5.545, 0.0], [0.936, 2.878, 41.122]], "species": ["As", "As", "As", "As", "As", "As", "As", "As", "Ni", "Ni", "Ni", "Ni", "As", "As", "As", "Ni", "Ge", "Ge", "Si", "Si", "Si", "Ge", "Si", "Ge", "Si", "Ge", "Ge", "Si", "Si", "Si", "Ge", "Ge", "Si", "Ge", "Si", "Si", "Si", "Ge", "Ge", "Ge", "Si", "Si", "Si", "Ge", "Ge", "Ge", "Si", "Si", "Si", "Ge", "Ge", "Ge", "Si", "Si", "Si", "Ge", "Ge", "Ge", "Si", "Si", "Si", "Ge", "Ge", "Ge", "Si", "Si", "Si", "Ge", "Ge", "Ge", "Si", "Si", "Si", "Ge", "Ge", "Ge", "Si", "Ge", "Ge", "Ge", "Si", "Si", "Ge", "Si", "Si", "Si", "Ge", "Ge", "Ge", "Ge", "Si", "Si", "Ni", "Ni", "Ni", "Ni", "As", "As", "As", "As", "As", "As", "As", "As", "Ni", "Ni", "Ni", "Ni", "As", "As", "As", "As", "As", "As", "As", "As", "Ni", "Ni", "Ni", "Ni", "As", "As", "As", "As", "As", "As", "As", "As", "Ni", "Ni", "Ni", "Ni", "As", "As", "As", "As", "As", "As", "As", "As", "Ni", "Ni", "Ni", "Ni"], "cartesian_positions_angstrom": [[-1.72, 2.904, -16.452], [0.196, 5.646, -16.399], [-3.612, 8.383, -16.388], [-5.594, 5.623, -16.364], [1.3, 2.85, -15.009], [3.129, 5.623, -14.99], [-0.66, 8.405, -14.977], [-2.569, 5.575, -14.863], [-0.846, 2.334, -14.435], [0.932, 5.031, -14.28], [-2.826, 7.886, -14.239], [-4.778, 5.066, -14.164], [-3.07, 10.136, -13.58], [1.094, 7.245, -13.528], [-4.967, 7.286, -13.509], [-0.986, 6.372, -13.407], [0.049, 4.294, -12.087], [-4.099, 4.233, -11.919], [-1.879, 8.006, -11.899], [-1.986, 2.987, -11.741], [2.018, 2.873, -11.606], [-3.742, 9.552, -11.348], [0.04, 5.486, -9.911], [1.941, 6.982, -9.85], [-3.961, 5.519, -9.864], [-1.946, 6.813, -9.817], [-5.847, 6.98, -9.706], [0.026, 0.114, -9.684], [-1.97, 8.286, -7.888], [-1.962, 2.782, -7.861], [0.021, 4.158, -7.888], [-3.938, 4.143, -7.884], [1.984, 2.803, -7.777], [-3.904, 9.734, -7.792], [-3.921, 5.528, -5.901], [-7.832, 5.561, -5.848], [-0.003, 5.543, -5.907], [-1.965, 6.933, -5.897], [-5.866, 6.93, -5.857], [1.96, 6.94, -5.893], [-1.96, 8.317, -3.921], [-5.881, 8.317, -3.921], [-1.96, 2.772, -3.921], [-3.921, 4.158, -3.921], [-3.921, 9.703, -3.921], [0.0, 4.158, -3.921], [-3.921, 5.545, -1.96], [0.0, 0.0, -1.96], [0.0, 5.545, -1.96], [-1.96, 6.931, -1.96], [-5.881, 6.931, -1.96], [1.96, 6.931, -1.96], [-1.96, 8.317, 0.0], [-5.881, 8.317, 0.0], [-1.96, 2.772, 0.0], [-3.921, 4.158, 0.0], [-3.921, 9.703, 0.0], [0.0, 4.158, 0.0], [-3.921, 5.545, 1.96], [-7.841, 5.545, 1.96], [0.0, 5.545, 1.96], [-1.96, 6.931, 1.96], [-5.881, 6.931, 1.96], [1.96, 6.931, 1.96], [-1.96, 8.317, 3.921], [1.96, 2.772, 3.921], [-1.96, 2.772, 3.921], [-3.921, 4.158, 3.921], [-3.921, 9.703, 3.921], [0.0, 4.158, 3.921], [-3.934, 5.548, 5.909], [-7.847, 5.502, 5.929], [0.013, 5.588, 5.814], [-1.96, 6.945, 5.931], [-5.894, 6.912, 5.904], [1.974, 6.945, 5.846], [-1.962, 2.929, 7.681], [0.061, 4.16, 7.684], [-3.929, 9.615, 7.904], [-3.968, 4.227, 7.934], [-5.905, 8.247, 7.907], [-1.94, 8.253, 7.985], [-1.863, 1.442, 9.45], [0.174, 5.554, 9.566], [-3.979, 10.975, 9.905], [-3.969, 5.648, 9.961], [-6.045, 7.01, 10.021], [-1.78, 6.842, 10.058], [-3.183, 8.865, 11.241], [0.977, 4.514, 11.524], [-1.151, 1.875, 11.648], [-4.771, 4.446, 11.809], [1.01, 2.302, 12.258], [-1.223, 7.81, 12.294], [3.134, 5.232, 12.286], [-2.796, 5.361, 12.364], [-2.823, 2.992, 12.939], [-0.62, 5.676, 13.031], [-6.444, 5.681, 13.045], [-4.742, 8.487, 13.106], [2.22, 5.733, 14.399], [0.187, 2.937, 14.395], [-3.7, 5.804, 14.449], [-1.811, 8.463, 14.476], [-1.993, 2.429, 15.178], [0.053, 5.175, 15.205], [-3.947, 7.993, 15.28], [-5.853, 5.159, 15.244], [-6.114, 7.395, 15.978], [-2.145, 4.664, 15.963], [-4.118, 10.222, 16.004], [-0.213, 7.393, 15.978], [-3.152, 7.427, 17.38], [0.806, 4.633, 17.355], [-5.082, 4.631, 17.369], [-1.19, 1.878, 17.336], [-2.922, 5.195, 18.125], [0.971, 2.413, 18.128], [-0.974, 7.951, 18.134], [2.955, 5.213, 18.139], [-4.708, 8.522, 18.907], [-0.749, 5.729, 18.893], [-6.638, 5.74, 18.895], [-2.727, 2.968, 18.899], [-3.7, 5.746, 20.27], [0.21, 2.964, 20.279], [-1.754, 8.509, 20.266], [2.177, 5.75, 20.277], [-3.927, 7.971, 21.046], [0.018, 5.188, 21.04], [-5.868, 5.196, 21.039], [-1.951, 2.42, 21.044], [-6.082, 7.412, 21.822], [-2.146, 4.645, 21.808], [-4.11, 10.198, 21.815], [-0.205, 7.418, 21.811], [-3.152, 7.425, 23.19], [0.796, 4.653, 23.184], [-5.086, 4.644, 23.175], [-1.198, 1.882, 23.199], [-2.93, 5.195, 23.937], [0.991, 2.414, 23.976], [-0.998, 7.985, 23.937], [2.985, 5.191, 23.966]]}}, {"contact_face": "(101)", "contact_strains_percent": [1.9, -6.6], "area_angstrom2": 65.2, "formula": "As40Ge39Ni20Si39", "electron_barrier_eV": 0.64, "hole_barrier_eV": 0.39, "interface_energy_J_per_m2": 0.77, "k_mesh": [6, 2, 1], "largest_force_eV_per_angstrom": 0.045, "relaxation_settled": true, "thickest_mixed_layer_angstrom": 0.0, "contact_atoms": 60, "contact_atoms_over_3.6_angstrom_from_the_semiconductors": 42, "structure_from_the_learned_potential": {"lattice_angstrom": [[0.0, 5.545, 0.0], [-11.762, 0.0, 0.0], [-2.923, 2.111, 40.365]], "species": ["As", "As", "As", "As", "As", "As", "As", "As", "Ni", "Ni", "Ni", "Ni", "As", "As", "As", "As", "Si", "Ge", "Si", "Ge", "Si", "Ge", "Ge", "Si", "Ge", "Si", "Ge", "Si", "Si", "Si", "Si", "Ge", "Ge", "Ge", "Si", "Si", "Si", "Ge", "Ge", "Ge", "Si", "Si", "Si", "Ge", "Ge", "Ge", "Si", "Si", "Si", "Ge", "Ge", "Ge", "Si", "Si", "Si", "Ge", "Ge", "Ge", "Si", "Si", "Si", "Ge", "Ge", "Ge", "Si", "Si", "Si", "Ge", "Ge", "Ge", "Si", "Si", "Si", "Ge", "Ge", "Ge", "Ge", "Ge", "Ge", "Si", "Si", "Si", "Si", "Ge", "Si", "Ge", "Si", "Ge", "Ge", "Si", "Ge", "Si", "Ge", "Si", "As", "As", "As", "As", "Ni", "Ni", "Ni", "Ni", "As", "As", "As", "As", "As", "As", "As", "As", "Ni", "Ni", "Ni", "Ni", "As", "As", "As", "As", "As", "As", "As", "As", "Ni", "Ni", "Ni", "Ni", "As", "As", "As", "As", "As", "As", "As", "As", "Ni", "Ni", "Ni", "Ni"], "cartesian_positions_angstrom": [[-10.462, 2.474, -16.805], [-3.264, 5.248, -16.764], [-4.628, 2.46, -16.562], [-9.096, 5.234, -16.565], [-1.656, 3.178, -15.083], [-0.347, 0.426, -15.085], [-7.578, 3.121, -14.904], [-6.216, 0.399, -14.835], [-11.274, 2.474, -14.646], [-2.441, 5.272, -14.597], [-5.346, 2.468, -14.222], [-8.385, 5.178, -14.173], [-10.642, 4.524, -13.893], [-4.463, 4.556, -13.87], [-9.285, 1.715, -13.748], [-3.075, 1.746, -13.73], [-5.923, 2.783, -11.952], [-7.829, 4.299, -11.915], [-2.086, 2.799, -11.782], [-11.681, 3.962, -11.735], [-9.615, 2.716, -11.6], [-4.033, 4.169, -11.485], [-5.943, 1.451, -9.896], [-11.752, 5.513, -9.866], [-1.933, 1.401, -9.833], [-7.794, 5.492, -9.83], [-9.745, 1.281, -9.741], [-3.955, 0.141, -9.72], [-5.879, 2.775, -7.88], [-1.95, 2.786, -7.86], [-9.8, 2.755, -7.841], [-11.752, 4.165, -7.863], [-7.83, 4.143, -7.849], [-3.922, 4.179, -7.842], [0.001, 0.001, -5.89], [-7.837, -0.003, -5.891], [-3.919, 0.002, -5.874], [-1.958, 1.393, -5.892], [-9.797, 1.384, -5.874], [-5.876, 1.391, -5.901], [-9.802, 2.772, -3.921], [-5.881, 2.772, -3.921], [-1.96, 2.772, -3.921], [0.0, 4.158, -3.921], [-7.841, 4.158, -3.921], [-3.921, 4.158, -3.921], [-7.841, 0.0, -1.96], [-3.921, 0.0, -1.96], [0.0, 0.0, -1.96], [-9.802, 1.386, -1.96], [-5.881, 1.386, -1.96], [-1.96, 1.386, -1.96], [-5.881, 2.772, 0.0], [-1.96, 2.772, 0.0], [-9.802, 2.772, 0.0], [-7.841, 4.158, 0.0], [-3.921, 4.158, 0.0], [0.0, 4.158, 0.0], [-3.921, 0.0, 1.96], [0.0, 0.0, 1.96], [-7.841, 0.0, 1.96], [-5.881, 1.386, 1.96], [-1.96, 1.386, 1.96], [-9.802, 1.386, 1.96], [-1.96, 2.772, 3.921], [-9.802, 2.772, 3.921], [-5.881, 2.772, 3.921], [-3.921, 4.158, 3.921], [0.0, 4.158, 3.921], [-7.841, 4.158, 3.921], [-0.002, -0.005, 5.897], [-7.845, -0.005, 5.889], [-3.925, 0.003, 5.869], [-1.962, 1.388, 5.894], [-9.804, 1.385, 5.879], [-5.884, 1.387, 5.893], [-3.928, 4.17, 7.827], [-7.842, 4.149, 7.855], [-0.008, 4.15, 7.868], [-9.813, 2.749, 7.855], [-1.962, 2.784, 7.857], [-5.887, 2.766, 7.871], [-3.882, 0.103, 9.72], [-9.85, 1.256, 9.749], [-7.832, 5.535, 9.827], [-1.927, 1.437, 9.84], [-0.074, 5.486, 9.87], [-5.884, 1.42, 9.881], [-3.745, 4.181, 11.534], [-9.949, 2.753, 11.554], [-7.964, 4.098, 11.735], [-5.798, 2.945, 11.79], [-0.088, 4.156, 11.89], [-1.975, 2.614, 11.956], [-3.384, 5.199, 13.757], [-8.958, 5.168, 13.778], [-4.771, 2.374, 13.848], [-10.312, 2.354, 13.857], [-2.488, 1.746, 14.111], [-11.205, 4.441, 14.255], [-8.307, 1.633, 14.615], [-5.38, 4.426, 14.631], [-0.317, 0.972, 14.822], [-1.673, 3.787, 14.89], [-7.524, 3.73, 15.099], [-6.215, 0.93, 15.076], [-3.197, 1.661, 16.537], [-10.494, 4.447, 16.583], [-9.129, 1.66, 16.781], [-4.567, 4.418, 16.789], [-8.343, 3.764, 17.326], [-2.411, 3.741, 17.24], [-5.366, 0.979, 17.289], [-11.29, 0.988, 17.233], [-6.185, 3.062, 17.973], [-0.268, 3.095, 17.898], [-7.528, 0.3, 17.992], [-1.661, 0.316, 17.863], [-4.592, 1.018, 19.52], [-10.483, 1.023, 19.523], [-3.205, 3.779, 19.511], [-9.117, 3.801, 19.564], [-8.327, 0.35, 20.226], [-2.437, 0.347, 20.131], [-5.381, 3.116, 20.184], [-11.26, 3.117, 20.185], [-6.166, 5.222, 20.827], [-0.278, 5.22, 20.824], [-7.553, 2.455, 20.867], [-1.638, 2.434, 20.815], [-4.581, 3.172, 22.393], [-10.487, 3.149, 22.474], [-3.235, 0.399, 22.371], [-9.092, 0.376, 22.489], [-8.355, 2.488, 23.142], [-2.423, 2.479, 23.055], [-5.395, 5.253, 23.057], [-11.234, 5.26, 23.107]]}, "structure_relaxed_in_r2scan": {"lattice_angstrom": [[0.0, 5.545, 0.0], [-11.762, 0.0, 0.0], [-2.915, 2.062, 40.346]], "species": ["As", "As", "As", "As", "As", "As", "As", "As", "Ni", "Ni", "Ni", "Ni", "As", "As", "As", "As", "Si", "Ge", "Si", "Ge", "Si", "Ge", "Ge", "Si", "Ge", "Si", "Ge", "Si", "Si", "Si", "Si", "Ge", "Ge", "Ge", "Si", "Si", "Si", "Ge", "Ge", "Ge", "Si", "Si", "Si", "Ge", "Ge", "Ge", "Si", "Si", "Si", "Ge", "Ge", "Ge", "Si", "Si", "Si", "Ge", "Ge", "Ge", "Si", "Si", "Si", "Ge", "Ge", "Ge", "Si", "Si", "Si", "Ge", "Ge", "Ge", "Si", "Si", "Si", "Ge", "Ge", "Ge", "Ge", "Ge", "Ge", "Si", "Si", "Si", "Si", "Ge", "Si", "Ge", "Si", "Ge", "Ge", "Si", "Ge", "Si", "Ge", "Si", "As", "As", "As", "As", "Ni", "Ni", "Ni", "Ni", "As", "As", "As", "As", "As", "As", "As", "As", "Ni", "Ni", "Ni", "Ni", "As", "As", "As", "As", "As", "As", "As", "As", "Ni", "Ni", "Ni", "Ni", "As", "As", "As", "As", "As", "As", "As", "As", "Ni", "Ni", "Ni", "Ni"], "cartesian_positions_angstrom": [[-10.455, 2.512, -16.781], [-3.274, 5.283, -16.753], [-4.616, 2.467, -16.544], [-9.101, 5.254, -16.558], [-1.655, 3.181, -15.06], [-0.346, 0.434, -15.049], [-7.563, 3.108, -14.89], [-6.209, 0.377, -14.839], [-11.258, 2.477, -14.63], [-2.445, 5.275, -14.599], [-5.347, 2.459, -14.219], [-8.373, 5.168, -14.164], [-10.635, 4.538, -13.896], [-4.468, 4.553, -13.875], [-9.261, 1.709, -13.73], [-3.093, 1.745, -13.732], [-5.922, 2.766, -11.944], [-7.829, 4.297, -11.899], [-2.082, 2.798, -11.764], [-11.678, 3.96, -11.721], [-9.617, 2.712, -11.571], [-4.039, 4.155, -11.481], [-5.955, 1.442, -9.884], [-11.754, 5.515, -9.844], [-1.937, 1.398, -9.817], [-7.802, 5.481, -9.807], [-9.748, 1.278, -9.714], [-3.958, 0.134, -9.717], [-5.883, 2.771, -7.874], [-1.953, 2.79, -7.854], [-9.802, 2.755, -7.826], [-11.756, 4.159, -7.854], [-7.833, 4.129, -7.837], [-3.929, 4.175, -7.838], [0.001, 0.001, -5.886], [-7.84, -0.004, -5.889], [-3.919, 0.0, -5.871], [-1.96, 1.392, -5.891], [-9.801, 1.382, -5.867], [-5.877, 1.386, -5.899], [-9.802, 2.772, -3.921], [-5.881, 2.772, -3.921], [-1.96, 2.772, -3.921], [0.0, 4.158, -3.921], [-7.841, 4.158, -3.921], [-3.921, 4.158, -3.921], [-7.841, 0.0, -1.96], [-3.921, 0.0, -1.96], [0.0, 0.0, -1.96], [-9.802, 1.386, -1.96], [-5.881, 1.386, -1.96], [-1.96, 1.386, -1.96], [-5.881, 2.772, 0.0], [-1.96, 2.772, 0.0], [-9.802, 2.772, 0.0], [-7.841, 4.158, 0.0], [-3.921, 4.158, 0.0], [0.0, 4.158, 0.0], [-3.921, 0.0, 1.96], [0.0, 0.0, 1.96], [-7.841, 0.0, 1.96], [-5.881, 1.386, 1.96], [-1.96, 1.386, 1.96], [-9.802, 1.386, 1.96], [-1.96, 2.772, 3.921], [-9.802, 2.772, 3.921], [-5.881, 2.772, 3.921], [-3.921, 4.158, 3.921], [0.0, 4.158, 3.921], [-7.841, 4.158, 3.921], [-0.001, 0.0, 5.894], [-7.847, -0.005, 5.887], [-3.926, 0.006, 5.864], [-1.964, 1.391, 5.895], [-9.804, 1.388, 5.877], [-5.887, 1.388, 5.892], [-3.933, 4.172, 7.817], [-7.846, 4.143, 7.849], [-0.009, 4.155, 7.862], [-9.818, 2.751, 7.852], [-1.963, 2.799, 7.849], [-5.888, 2.772, 7.865], [-3.878, 0.108, 9.7], [-9.849, 1.258, 9.744], [-7.833, 5.532, 9.81], [-1.934, 1.456, 9.829], [-0.087, 5.497, 9.855], [-5.887, 1.415, 9.864], [-3.753, 4.187, 11.521], [-9.965, 2.763, 11.541], [-7.968, 4.093, 11.722], [-5.798, 2.942, 11.767], [-0.095, 4.173, 11.889], [-1.978, 2.614, 11.949], [-3.358, 5.212, 13.752], [-8.978, 5.183, 13.768], [-4.769, 2.373, 13.861], [-10.319, 2.372, 13.861], [-2.482, 1.763, 14.12], [-11.212, 4.464, 14.255], [-8.312, 1.647, 14.615], [-5.363, 4.438, 14.622], [-0.307, 1.012, 14.833], [-1.658, 3.81, 14.887], [-7.527, 3.745, 15.074], [-6.22, 0.935, 15.043], [-3.207, 1.674, 16.534], [-10.486, 4.461, 16.575], [-9.133, 1.646, 16.77], [-4.548, 4.412, 16.77], [-8.337, 3.762, 17.308], [-2.401, 3.756, 17.246], [-5.362, 0.974, 17.27], [-11.285, 0.996, 17.268], [-6.184, 3.058, 17.942], [-0.261, 3.112, 17.903], [-7.518, 0.304, 17.979], [-1.66, 0.343, 17.872], [-4.577, 1.006, 19.509], [-10.466, 1.006, 19.526], [-3.201, 3.768, 19.503], [-9.12, 3.785, 19.539], [-8.316, 0.326, 20.218], [-2.43, 0.353, 20.139], [-5.373, 3.106, 20.165], [-11.253, 3.112, 20.182], [-6.172, 5.206, 20.831], [-0.273, 5.226, 20.828], [-7.544, 2.452, 20.848], [-1.622, 2.434, 20.816], [-4.57, 3.153, 22.388], [-10.475, 3.114, 22.461], [-3.236, 0.379, 22.383], [-9.078, 0.328, 22.476], [-8.346, 2.452, 23.108], [-2.413, 2.468, 23.055], [-5.386, 5.232, 23.064], [-11.224, 5.234, 23.092]]}}], "notes_on_the_results": {"notes": ["the search could add or remove atoms at the chemical potentials given, as if from a reservoir, and the interface energy includes what that gained; had the two crystals been their only source, with pure elements left over, the same cells would give 0.89 J/m², or less if those elements reacted in turn"]}, "run_times": ["structure search with the learned potential PET-MAD, 5 runs (136 to 171 atoms): 578 to 898 s each on 16 vCPUs (AMD EPYC).", "r²SCAN relaxation in our DFT code, 3 runs (138 to 144 atoms): 183 to 278 s each on 16 vCPUs (AMD EPYC, Intel Xeon).", "r²SCAN single point in our DFT code (138 atoms): 1,233 s on 16 vCPUs (Intel Xeon).", "r²SCAN single point in our DFT code, 2 runs (138 to 144 atoms): 195 to 200 s each on 16 vCPUs (AMD EPYC)."]}